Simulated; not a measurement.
{"material": "amorphous Nb₃₉Si₃₇Ge₂₄ oxide", "family": "optical oxide films and glasses", "design": {"base": "Si", "second": "Nb", "second_percent": 39, "third": "Ge", "third_percent": 24, "fourth": null, "fourth_percent": 0}, "nominal_atomic_percent": {"Ge": 7.51, "Nb": 12.21, "O": 68.7, "Si": 11.58}, "method": "One cell of this glass, which learned potentials quenched from the melt and DFT then relaxed. One cell's values scatter about the glass's. Springs kept the hot anions from pairing. So fast a quench leaves more disorder than a real glass has, and the composition may really crystallise or unmix. VASP then calculated the cells in r²SCAN+rVV10 at one k-point, without spin. A learned potential proposes how the ions follow a strain or a field, and directions in which it slides are pinned. That can leave one cell's modulus a fifth too high. The moduli are Voigt's averages, an upper bound. Neighbours are counted within 1.32 times the cation's usual distance to its three nearest anions, and their means are over the cations. The mean bond length averages each kind of bond's median. The formation energy is from the elements' crystals and molecules, with no correction. The electrons' responses are plain r²SCAN's. The spectrum is of independent electrons on a finer mesh, with the empty bands raised by HSE06's shift. Tauc's line is fitted where α is 30,000 to 200,000 per cm, and no gap is given where it ends well below the cells' lowest transitions. The index is at 633 nm, from ε∞ in a finite field, with that spectrum's dispersion.", "check_against_measurements": {"summary": "Against measurements on dense films and bulk glasses of oxides and oxynitrides, this method's mean error, and its root-mean-square error in a change, were: density 1% low and 5% (45 cases); Young's modulus 18% low and 21% (29 cases); index 1% high and 3% (34 cases); dielectric constant κ 3% low and 37% (76 cases); Tauc gap 13% low and 23% (31 cases, and 1 with no value). Over amorphous materials of all sorts, they were 1% high and 2% for 50 bond lengths, and 1% high and 13% for 53 coordination numbers. No formation energy or thermal conductivity was compared.", "properties": {"density": {"bar": "met", "least_change_taken_as_resolved": "12%"}, "Young's modulus": {"bar": "missed, with an error in a change of 21% (23% among films), against a bar of 11% and 64% for predicting no change", "least_change_taken_as_resolved": "26%"}, "refractive index": {"bar": "missed, with an error in a change of 4.1% among films, against a bar of 3.5% and 19% for predicting no change", "least_change_taken_as_resolved": "7%"}, "dielectric constant κ": {"bar": "missed, with an error in a change of 37% (45% among films), against a bar of 15% and 90% for predicting no change", "least_change_taken_as_resolved": "57%"}, "Tauc gap": {"bar": "missed, with an error in a change of 23%, against a bar of 9% and 39% for predicting no change", "least_change_taken_as_resolved": "26%"}, "mean bond length": {"bar": "missed, with an error in a change of 2.7% among films, against a bar of 2% and 22% for predicting no change", "least_change_taken_as_resolved": "4%"}, "mean coordination number": {"bar": "missed, with an error in a change of 13% (15% among films), against a bar of 10% and 69% for predicting no change", "least_change_taken_as_resolved": "17%"}}}, "atoms_in_the_cell": {"Ge": 8, "Nb": 12, "O": 70, "Si": 12}, "density_g_per_cm3": 3.496, "youngs_modulus_gpa": 70.601, "mean_coordination": 4.469, "mean_bond_length_angstrom": 1.79, "formation_energy_ev_per_atom": -2.606, "static_dielectric_constant": 9.419, "refractive_index": 1.802, "tauc_gap_ev": 4.568, "bulk_modulus_gpa": 50.885, "shear_modulus_gpa": 27.823, "electronic_dielectric_constant": 3.136, "hse06_gap_between_levels_at_gamma_ev": 4.58, "failures": [], "structure_from_the_learned_potential": {"cubic_cell_side_angstrom": 11.43, "positions_angstrom": {"Ge": [[8.278, 6.634, 6.784], [0.749, 2.313, 3.46], [10.744, 9.288, 9.855], [1.515, 2.552, 10.53], [5.773, 2.899, 7.27], [4.217, 0.14, 1.669], [5.432, 7.853, 0.393], [6.169, 5.629, 8.869]], "Nb": [[2.648, 8.739, 6.574], [10.861, 4.729, 5.819], [10.509, 9.341, 5.926], [9.594, 0.395, 3.356], [9.067, 6.764, 1.283], [7.124, 9.654, 9.511], [7.486, 10.212, 1.333], [3.349, 0.442, 4.812], [2.927, 7.029, 9.674], [1.969, 10.546, 10.656], [10.154, 3.325, 9.294], [4.75, 11.224, 8.322]], "O": [[3.856, 6.677, 2.94], [2.605, 3.56, 11.398], [3.836, 2.367, 4.547], [5.921, 6.461, 1.336], [4.199, 4.351, 1.793], [5.544, 10.69, 10.011], [4.493, 6.075, 9.01], [3.088, 4.914, 4.72], [10.193, 6.823, 11.124], [9.288, 5.227, 6.879], [2.529, 10.24, 5.38], [11.122, 3.321, 7.451], [10.709, 7.038, 2.131], [6.639, 2.327, 5.87], [11.008, 8.423, 4.325], [10.954, 1.41, 2.536], [6.554, 5.131, 10.499], [1.367, 6.608, 3.609], [4.262, 0.472, 6.441], [6.538, 2.323, 3.173], [3.103, 11.391, 9.228], [11.279, 3.265, 4.586], [1.875, 2.79, 8.84], [2.497, 8.914, 9.898], [8.661, 10.19, 2.835], [9.968, 10.813, 7.1], [3.233, 10.546, 0.674], [7.868, 10.746, 11.08], [6.605, 10.194, 7.854], [8.195, 6.396, 2.954], [10.572, 5.177, 9.205], [5.783, 9.282, 1.387], [8.643, 1.539, 4.477], [11.272, 3.128, 10.743], [2.426, 7.334, 7.915], [5.952, 0.431, 1.338], [8.08, 4.098, 4.422], [8.248, 8.41, 0.954], [9.051, 9.319, 9.452], [10.125, 1.421, 8.854], [0.292, 9.663, 11.288], [4.392, 3.809, 6.74], [3.233, 7.517, 5.293], [6.339, 8.098, 10.321], [10.341, 5.896, 4.403], [8.551, 4.965, 0.741], [7.226, 6.444, 5.412], [8.269, 0.912, 1.75], [2.009, 3.015, 6.219], [0.778, 5.659, 6.331], [1.634, 0.986, 4.146], [4.289, 11.111, 3.346], [4.024, 9.505, 7.519], [5.523, 1.599, 8.397], [6.682, 4.225, 7.951], [9.205, 8.117, 6.517], [3.672, 1.772, 1.552], [0.731, 0.954, 7.234], [3.839, 7.399, 11.359], [7.252, 6.876, 8.197], [1.412, 0.931, 11.07], [1.733, 3.342, 2.44], [0.203, 10.648, 9.067], [8.464, 3.378, 10.049], [1.367, 6.123, 10.287], [5.933, 5.157, 3.556], [11.257, 7.818, 9.053], [10.49, 10.883, 4.624], [6.82, 2.937, 0.606], [0.67, 9.031, 6.743]], "Si": [[6.898, 1.77, 1.702], [10.916, 0.269, 8.03], [7.411, 5.554, 4.078], [7.576, 4.122, 11.213], [11.243, 6.994, 3.648], [2.851, 6.409, 4.176], [4.96, 5.652, 2.37], [1.131, 2.509, 7.431], [3.062, 3.256, 1.506], [11.215, 6.458, 9.938], [7.422, 2.621, 4.513], [3.377, 3.555, 5.521]]}}, "structure_relaxed_by_dft": {"cubic_cell_side_angstrom": 11.441, "positions_angstrom": {"Ge": [[8.292, 6.638, 6.794], [0.757, 2.309, 3.462], [10.742, 9.288, 9.858], [1.521, 2.549, 10.54], [5.778, 2.909, 7.281], [4.233, 0.126, 1.656], [5.427, 7.88, 0.404], [6.173, 5.65, 8.889]], "Nb": [[2.634, 8.745, 6.578], [10.878, 4.733, 5.827], [10.524, 9.355, 5.94], [9.613, 0.388, 3.36], [9.075, 6.783, 1.276], [7.112, 9.664, 9.528], [7.504, 10.232, 1.333], [3.352, 0.434, 4.814], [2.923, 7.042, 9.689], [1.962, 10.55, 10.664], [10.166, 3.33, 9.297], [4.741, 11.236, 8.328]], "O": [[3.849, 6.673, 2.944], [2.624, 3.555, 11.4], [3.848, 2.364, 4.55], [5.915, 6.477, 1.339], [4.212, 4.348, 1.798], [5.545, 10.697, 10.033], [4.494, 6.089, 9.024], [3.087, 4.909, 4.72], [10.199, 6.86, 11.123], [9.303, 5.228, 6.896], [2.553, 10.228, 5.36], [11.141, 3.325, 7.453], [10.708, 7.07, 2.138], [6.662, 2.342, 5.886], [11.039, 8.438, 4.349], [10.98, 1.391, 2.533], [6.554, 5.135, 10.517], [1.356, 6.603, 3.629], [4.217, 0.483, 6.474], [6.553, 2.322, 3.183], [3.095, 11.398, 9.249], [11.3, 3.279, 4.577], [1.883, 2.762, 8.846], [2.501, 8.92, 9.901], [8.692, 10.195, 2.834], [9.969, 10.819, 7.125], [3.237, 10.546, 0.667], [7.875, 10.762, 11.09], [6.584, 10.204, 7.865], [8.206, 6.4, 2.945], [10.584, 5.184, 9.209], [5.77, 9.328, 1.381], [8.668, 1.543, 4.481], [11.292, 3.142, 10.744], [2.425, 7.337, 7.925], [5.97, 0.44, 1.342], [8.099, 4.105, 4.424], [8.223, 8.422, 0.953], [9.044, 9.326, 9.465], [10.165, 1.425, 8.871], [0.284, 9.659, 11.293], [4.397, 3.817, 6.742], [3.23, 7.506, 5.311], [6.336, 8.096, 10.335], [10.34, 5.911, 4.422], [8.574, 4.981, 0.727], [7.243, 6.451, 5.415], [8.289, 0.912, 1.757], [2.014, 3.016, 6.225], [0.794, 5.662, 6.324], [1.636, 0.986, 4.169], [4.298, 11.131, 3.344], [4.002, 9.531, 7.526], [5.523, 1.602, 8.406], [6.684, 4.242, 7.961], [9.229, 8.115, 6.53], [3.692, 1.764, 1.539], [0.737, 0.945, 7.228], [3.831, 7.422, 11.379], [7.264, 6.891, 8.209], [1.411, 0.928, 11.093], [1.747, 3.329, 2.435], [0.212, 10.653, 9.079], [8.472, 3.38, 10.051], [1.353, 6.143, 10.31], [5.942, 5.169, 3.56], [11.251, 7.825, 9.034], [10.497, 10.9, 4.652], [6.845, 2.946, 0.616], [0.678, 9.083, 6.779]], "Si": [[6.916, 1.774, 1.709], [10.939, 0.261, 8.04], [7.426, 5.561, 4.077], [7.592, 4.131, 11.219], [11.245, 7.007, 3.657], [2.845, 6.407, 4.186], [4.963, 5.655, 2.374], [1.134, 2.502, 7.433], [3.081, 3.249, 1.5], [11.221, 6.472, 9.937], [7.444, 2.622, 4.521], [3.382, 3.554, 5.522]]}}, "run_times": ["melt and quench on the learned potential PET-MAD-S 1.6 (with VASP's single points, to correct its pressure), 6 runs (96 to 102 atoms): 5,514 to 11,146 s each on 4 vCPUs (AMD EPYC, Intel Xeon).", "r²SCAN+rVV10 relaxation in VASP, 6 runs (96 to 102 atoms): 567 to 1,119 s each on 16 vCPUs (AMD EPYC, Intel Xeon).", "r²SCAN response to a field in VASP, 4 runs (96 to 102 atoms): 1,977 to 4,292 s each on 16 vCPUs (AMD EPYC).", "r²SCAN response to a field in VASP (again, by damped steps, as the Born charges had missed their sum rule), 4 runs (96 to 102 atoms): 2,355 to 4,801 s each on 16 vCPUs (AMD EPYC, Intel Xeon).", "r²SCAN+rVV10 force constants in VASP, 4 runs (96 to 102 atoms): 1,038 to 2,341 s each on 16 vCPUs (AMD EPYC, Intel Xeon).", "r²SCAN+rVV10 elastic constants in VASP, 6 runs (96 to 102 atoms): 1,551 to 2,883 s each on 16 vCPUs (AMD EPYC).", "HSE06 levels in VASP, 4 runs (96 to 102 atoms): 155 to 336 s each on 16 vCPUs (AMD EPYC, Intel Xeon).", "r²SCAN optical spectrum in VASP, 4 runs (96 to 102 atoms): 669 to 897 s each on 16 vCPUs (AMD EPYC, Intel Xeon)."]}